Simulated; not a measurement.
{"formula": "Mn2GeS4", "space_group": "Pnma", "property": "vacancy", "of": {"defect": "Ge vacancy", "ends_as": "Mn on Ge's site beside a vacancy of Mn", "charge": 0}, "method": {"name": "r²SCAN supercell, relaxed in a fixed cell", "program": "dft", "known_error": "In 25 pure metals the vacancy's energy was 0.3 eV from the measured one on average and up to 1.1 eV off, and five vacancies other than O's in compounds with a gap were 0.2 to 1.1 eV too low; no alloy or metallic compound was checked, and of magnetic compounds only two oxides, whose O vacancies were 0.3 and 0.9 eV too high."}, "notes": ["It is in an antiferromagnetic supercell of 112 atoms that repeats every 14.1 Å.", "In the compound the chemical potential of Ge is at most its element's, and wherever it is lower, the vacancy costs less by as much.", "This functional tends to spread holes that may really be localised, with a distortion and a deep level, and no starting structure was made to localise a single one.", "Only the neutral defect was calculated, though in a crystal with a gap a charged one may cost less.", "The remaining notes are on the crystal's structure and ground state.", "r²SCAN can choose the wrong magnetic order, or give one to a crystal that really has none."], "caution": "Some of these results are doubtful; see the notes after them.", "structure": {"cell": {"a": 12.717, "b": 7.403, "c": 6.021}, "sites": [["Mn", "4a", 0, 0, 0], ["Mn", "4c", 0.2713, 0.25, -0.0067], ["Ge", "4c", 0.0895, 0.25, 0.4146], ["S", "4c", 0.0927, 0.25, 0.7789], ["S", "4c", 0.4298, 0.25, 0.2426], ["S", "8d", 0.1677, 0.0157, 0.2495]], "relaxed_in": "r²SCAN", "starting_structure": "a measured one from the Crystallography Open Database"}, "values": {"formation_energy_with_its_atom_put_in_its_element_eV": 2.84, "the_same_with_no_atom_moved_eV": 4.69, "element_as": "Ge (space group Fd-3m)", "change_of_net_moment_muB": null}, "ground_state": {"method": "r²SCAN", "program": "dft", "energy_above_hull_meV_per_atom": 0, "magnetic_order": "antiferromagnetic"}, "notes_on_the_results": {"notes": ["Relaxing moves the nearest atoms: 4 S by between 0.06 Å inwards and 0.17 Å outwards. One Mn atom moves into the empty site and leaves its own, so the defect is an antisite beside a vacancy of Mn. The distances that shorten by 0.4 Å or more, to under 3.6 Å, are 1 Mn–S from 5.25 to 2.28 Å, 1 Mn–S from 4.62 to 2.29 Å and 2 Mn–Mn from 3.92 to 3.15 Å.", "It has a net moment of 10.81 μB. This cell's electrons don't divide between the spins in whole numbers, as a lone defect's would, so its moment is unsure. The crystal's gap in r²SCAN is 1.12 eV, and the vacancy leaves 4.0 holes in the valence band or near it. Electrons or holes crowd the band of so small a cell, and an estimate of that, 0.03 eV, has been taken off the energy.", "A learned potential (PET-OMat) gave DFT its first guess, and found no other low minimum by pushing the atoms around this vacancy. Four further starting structures for DFT had a new bond between two of the vacancy's anions. Those gave no clearly lower form. The potential also relaxed nearby atoms of other elements into the empty site. Only its lowest result was a further starting structure for DFT, with one Mn moved in from 3.4 Å away. That led to the lowest form. No run began with a new bond between the anions around the site that the Mn left, which might lower the form with the moved Mn. A form with the site still empty could persist behind a barrier, which wasn't calculated. Such a search can miss a still lower form. Also relaxed: the same site from its first guess, 0.49 eV higher (its largest move is S's 0.36 Å); the same site from a starting structure with bonded anions, 0.67 eV higher (its largest move is S's 0.72 Å and its shortest new contact is S–S at 2.04 Å); the same site from a starting structure with bonded anions, 0.70 eV higher (its largest move is S's 1.46 Å and its shortest new contact is S–S at 2.04 Å); the same site from a starting structure with bonded anions, 0.99 eV higher; the same site from a starting structure with bonded anions, 1.07 eV higher. Part of that comparison is only on the relaxation's coarser k-points. A hybrid might put the form with bonded anions lowest, since a functional without exact exchange favours holes that are spread out. HSE with 34.5% exact exchange and spin–orbit coupling puts the Te–Te pair of CdTe's Cd vacancy 0.52 eV under the tetrahedral form (Kavanagh et al., arXiv:2103.00984).", "The remaining notes are on the crystal's structure and ground state.", "The crystal's relaxation moved far from the starting structure.", "An atom of Mn has a shortest bond of 2.51 Å, against 2.28 in the starting structure. So it may have ended in a higher spin state than the real crystal's, and then the structure, moments and gap aren't the real one's.", "Without a U, the gap in r²SCAN of a compound with moments on an open d shell can be several times too narrow."]}, "run_times": {"this_property": ["The learned potential PET-OMat, relaxations of a supercell with a vacancy (111 atoms, 1 defect position): 54 s on 16 vCPUs (AMD EPYC).", "r²SCAN relaxation in a fixed cell, 6 runs (111 atoms, 4 k-points, spin-polarised): from 1.7 min (6 steps) to 4.4 min (11 steps) on 16 vCPUs (AMD EPYC), summing to 19 min.", "r²SCAN single point, 10 runs (spin-polarised): from 11 s (28 atoms, 16 k-points) to 79 s (111 atoms, 4 k-points) on 16 vCPUs (AMD EPYC), summing to 9.2 min.", "r²SCAN relaxation in a fixed cell, 3 runs (4 k-points, spin-polarised): from 1.7 min (112 atoms, 5 steps) to 9.3 min (111 atoms, 9 steps) on 16 vCPUs (Intel Xeon), summing to 18 min.", "r²SCAN single point, 2 runs (111 atoms, 4 k-points, spin-polarised): 7.3 to 15 min each on 4 vCPUs (Intel Xeon).", "r²SCAN single point, 2 runs (111 atoms, spin-polarised): 3.6 min (2×2×2 k-mesh) and 3.8 min (4 k-points) on 16 vCPUs (Intel Xeon).", "Together these used 16 vCPU-hours.", "Its runs, timed or not, include those on the perfect crystal, but not any shared ones behind its element's energy.", "Besides those, the learned potential PET-OMat, relaxations with an atom of another element moved into the empty site: 22 min on 16 vCPUs (AMD EPYC), for 64 vacancies at once."]}}